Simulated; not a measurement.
{"formula": "SrTe3O8", "space_group": "P4_2/m", "property": "surface energy and band edges", "of": {"face": "(1 1 0)", "termination": "half a plane of Sr, with O at 0.61 Å beneath it as cut"}, "method": {"name": "r²SCAN on a slab, with HSE06 for the band edges that are marked so", "program": "dft", "known_error": "In our tests on ten faces, ionisation energies were on average 0.4 eV off in HSE06 and 0.8 in r²SCAN, and up to 1.1 and 1.7 too low (MgO), and seven faces' affinities 0.3 and 0.4 eV off on average, and up to 0.9 and 1.2; the surface energy is untested."}, "notes": ["The band edges are the crystal's own, and leave out the face's states in the gap.", "The cut leaves half of one plane on each side, and a face that ends in a whole plane can have very different values.", "The cut breaks 18.2 Sr–O (2.53 to 3.11 Å) and 3.0 Te–O (2.19 Å) bonds per nm², for the two new faces together.", "The slab is bare and stoichiometric. A learned potential (PET-OMat) chose its cut and starting positions, from which r²SCAN relaxed it, with its middle held. A reconstruction may have been missed.", "The values leave out spin–orbit coupling.", "The remaining notes are on the crystal's structure and ground state.", "The gap in r²SCAN is typically 20 to 30% too narrow, by our tests."], "values": {"surface_energy_J_per_m2": 0.63, "ionisation_energy_eV": 5.22, "electron_affinity_eV": 2.24, "ionisation_energy_hse06_eV": 5.69, "electron_affinity_hse06_eV": 1.97, "gap_at_face_eV": 2.71, "filled_surface_states_above_valence_top_eV": 0.12, "empty_surface_states_below_conduction_bottom_eV": 0.15, "tensile_surface_stress_averaged_over_directions_N_per_m": 0.3, "outer_atoms_move_out_from_slab_middle_A": {"Sr": -0.57}}, "structure": {"cell": {"a": 6.87, "c": 6.776}, "sites": [["Sr", "2e", 0, 0, 0.25], ["Te", "2c", 0, 0.5, 0], ["Te", "4j", 0.436, 0.2169, 0], ["O", "4j", 0.119, 0.2453, 0], ["O", "4j", 0.3231, 0.9541, 0], ["O", "8k", 0.1852, 0.5901, 0.1947]], "relaxed_in": "r²SCAN", "starting_structure": "a measured one from the Crystallography Open Database", "slab": {"atoms": 120, "thickness_A": 24.3, "surface_cell": {"a": 6.78, "b": 9.72, "gamma": 90.0}}}, "ground_state": {"method": "r²SCAN", "program": "dft", "energy_above_hull_meV_per_atom": 0, "magnetic_order": "none"}, "run_times": {"this_property": ["The learned potential PET-OMat, first guess at the structure, which DFT may not use (24 atoms): 14 s on 4 vCPUs (Intel Xeon).", "The learned potential PET-OMat, screening and relaxations of candidate slabs, 3 runs (at most 128 atoms): from 2.2 min (1 face) to 18 min (13 faces) on 16 vCPUs (AMD EPYC), summing to 26 min.", "r²SCAN relaxation in a fixed cell (96 atoms, 4 k-points, cell with vacuum, 9 steps): 1.7 min on 16 vCPUs (AMD EPYC).", "r²SCAN relaxation in a fixed cell (72 atoms, 6 k-points, cell with vacuum, 8 steps): 4 s on one H100 GPU.", "r²SCAN single point, 5 runs: from 24 s (24 atoms, 45 k-points) to 3.8 min (96 atoms, 6 k-points, cell with vacuum) on 4 vCPUs, summing to 7.9 min.", "r²SCAN relaxation in a fixed cell, 4 runs (cell with vacuum): from 63 s (96 atoms, 6 k-points, 9 steps) to 2.8 min (144 atoms, 6 k-points, 10 steps) on 16 vCPUs (AMD EPYC), summing to 7.7 min.", "r²SCAN single point, 12 runs: from 18 s (72 atoms, 4 k-points, cell with vacuum) to 7.8 min (144 atoms, 32 k-points, cell with vacuum) on 16 vCPUs (AMD EPYC), summing to 19 min.", "r²SCAN single point, 2 runs: 13 s (24 atoms, 36 k-points) and 32 s (48 atoms, 24 k-points) on 4 vCPUs (AMD EPYC).", "r²SCAN single point with band energies, 3 runs (cell with vacuum): from 1.8 min (120 atoms, 9 k-points, bands at 17 k-points) to 4.1 min (144 atoms, 6 k-points, bands at 14 k-points) on 16 vCPUs, summing to 9.5 min.", "r²SCAN single point with band energies, 2 runs (24 atoms, bands at 1 k-point): 9 s (3×3×3 k-mesh) and 10 s (36 k-points) on 4 vCPUs (AMD EPYC).", "HSE06 single point with band energies (24 atoms, 36 k-points, bands at 1 k-point): 28 s on 16 vCPUs (AMD EPYC).", "HSE06 single point, 3 runs (cell with vacuum): from 93 s (72 atoms, 4 k-points) to 4.5 min (96 atoms, 4 k-points) on 16 vCPUs, summing to 7.7 min.", "Together these used 20 vCPU-hours and 4 s of an H100.", "These runs were for 4 cuts of its faces together."]}}